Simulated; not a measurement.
{"formula": "Ti4Nb2Sn3C3", "space_group": "C2/c", "property": "relaxed structure and formation energy", "method": {"name": "r²SCAN", "program": "dft", "known_error": "On alloys and other crystals with few anions or none in our tests, it missed measured formation enthalpies by 0.05 eV per atom and volumes by 1.5% on average. Its competing phases and elements may have used any of our builds. Put on one zero, their energies agreed within 0.13 meV per atom in nine of ten, but about one magnetic run in fifty ended in another state."}, "notes": ["A learned potential took the relaxation's first steps, and DFT finished it. No distortion of lower symmetry was looked for, except any that an order of spins or orbitals brings, so the crystal may be unstable against one.", "The values with spin–orbit coupling rest on a further run, with no atom moved. All the others leave it out.", "The hull is built from a list of measured and predicted phases of these elements, in the same method. Most of those were relaxed by a learned potential and then loosely by DFT, which in a few left the potential's cell as it was.", "In our tests the cohesive energies of 22 transition metals missed by 0.4 eV per atom on average, and a compound carries its elements' errors in proportion.", "The states at the Fermi level are averaged over about 0.1 eV.", "A label such as Ti1 counts that element's sites, in the structure's order.", "Our list of phases has no other structure of this formula, so none was compared.", "r²SCAN puts grey tin, the reference for Sn, about 0.1 eV per atom too far below white tin, the metal (against the real difference in Mehl et al., arXiv:2010.07168). So a metal's formation energy can be about 0.1 eV too high for each Sn atom, as our fit to measured intermetallics also finds, with a wide scatter. That changes its energy above the hull only where elemental Sn is a competing phase."], "values": {"formation_energy_eV_per_atom": -0.697, "energy_above_hull_meV_per_atom": 0, "cohesive_energy_eV_per_atom": 6.05, "band_gap_eV": 0.0, "states_at_fermi_level_per_eV_per_atom": 0.49, "unenhanced_sommerfeld_coefficient_mJ_per_K2_per_mol_of_atoms": 1.15, "density_g_per_cm3": 7.03, "volume_Å3_per_atom": 15.15, "magnetic_order": "none", "formation_energy_with_spin_orbit_eV_per_atom": -0.697, "band_gap_with_spin_orbit_eV": 0.0, "states_at_fermi_level_with_spin_orbit_per_eV_per_atom": 0.49, "dimensions_of_bonding": 3, "is_polar": false, "nearest_neighbours_Å": {"Ti–C": 2.13, "Nb–C": 2.15, "Ti–Sn": 2.95}, "neighbours": {"Ti1 and Ti2": "3 C at 2.13 to 2.17 Å, 5 Ti at 2.93 to 3.20 Å, 3 Sn at 2.95 to 2.96 Å and 4 Nb at 2.95 to 3.20 Å", "Nb": "3 C (1 at 2.15 and 2 at 2.19 Å), 8 Ti at 2.95 to 3.20 Å, 3 Sn (2 at 2.96 and 1 at 2.98 Å) and 1 Nb at 2.97 Å", "Sn1 and Sn2": "4 Ti at 2.95 to 2.96 Å, 2 Nb at 2.96 to 2.98 Å and 6 Sn at 3.15 to 3.21 Å [anticuboctahedron]", "C1": "2 Nb at 2.15 Å and 4 Ti at 2.17 Å [CNb₂Ti₄ octahedron, angles 85 to 95°]", "C2": "4 Ti (2 at 2.13 and 2 at 2.17 Å) and 2 Nb at 2.19 Å [CTi₄Nb₂ octahedron, angles 85 to 95°]"}, "lowest_mixture_of_other_formulas": [{"formula": "Ti3NbSn2C2", "space_group": "P3m1", "share_of_atoms": 0.8, "formation_energy_eV_per_atom": -0.724, "structure_is_from": "OQMD"}, {"formula": "Ti2Nb4Sn3C3", "space_group": "C2/c", "share_of_atoms": 0.2, "formation_energy_eV_per_atom": -0.591, "structure_is_from": "OQMD"}], "energy_above_that_mixture_meV_per_atom": 0}, "structure": {"cell": {"a": 9.509, "b": 5.498, "c": 14.257, "beta": 102.76}, "sites": [["Ti", "8f", 0.1106, 0.0809, 0.0826], ["Ti", "8f", 0.2214, 0.0846, 0.4174], ["Nb", "8f", 0.057, 0.4154, 0.9167], ["Sn", "4e", 0, 0.9204, 0.25], ["Sn", "8f", 0.1686, 0.4143, 0.2497], ["C", "4c", 0.25, 0.25, 0], ["C", "8f", 0.0849, 0.2455, 0.5]], "relaxed_in": "r²SCAN", "before_relaxation": {"source": "a calculated one from the Open Quantum Materials Database", "space_group": "C2/c", "cell": {"a": 9.538, "b": 5.513, "c": 14.325, "beta": 102.78}, "sites": [["Ti", "8f", 0.1107, 0.081, 0.0824], ["Ti", "8f", 0.2214, 0.0849, 0.4175], ["Nb", "8f", 0.057, 0.4154, 0.9165], ["Sn", "4e", 0, 0.9219, 0.25], ["Sn", "8f", 0.169, 0.4149, 0.2495], ["C", "4c", 0.25, 0.25, 0], ["C", "8f", 0.0846, 0.2458, 0.5]]}}, "notes_on_the_results": {"notes": ["Through its 3 C, each Ti shares edges with 2 Ti and 1 Nb, and corners with 5 Ti (Ti–C–Ti 95 to 180°) and 4 Nb. Through its 3 C, Nb shares edges with 2 Ti and 1 Nb, and corners with 8 Ti and 1 Nb (Nb–C–Nb 180°). That count leaves out Sn.", "The formation energy is relative to ω-Ti (lower in r²SCAN than its usual form), bcc Nb, grey Sn and graphite.", "The relaxed crystal is itself among the listed phases, one from OQMD.", "No lower state came from starting with parallel or opposed spins."]}, "run_times": {"relaxation_and_ground_state": ["The learned potential PET-MAD, first guess at the structure, which DFT may not use (24 atoms): 10 s on 4 vCPUs (Intel Xeon).", "r²SCAN single point, 12 runs: from 11 s (24 atoms, 96 k-points, light settings) to 31 s (48 atoms, 48 k-points, spin-polarised, light settings) on 16 vCPUs, summing to 4.2 min.", "r²SCAN relaxation, 2 runs (24 atoms): 28 s (120 k-points, 6 steps) and 33 s (243 k-points, 4 steps) on 16 vCPUs (AMD EPYC).", "r²SCAN single point with band energies (24 atoms, 144 k-points, bands at 164 k-points): 38 s on 16 vCPUs (AMD EPYC).", "r²SCAN single point with density of states (24 atoms, 54 k-points, 432-point k-mesh for the density of states): 33 s on 16 vCPUs (Intel Xeon).", "r²SCAN+SOC single point with density of states (24 atoms, 54 k-points, 432-point k-mesh for the density of states): 2.1 min on 16 vCPUs (AMD EPYC).", "Together these used 2.3 vCPU-hours."]}}